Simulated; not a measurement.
{"material": "amorphous SiO₂/largely crystalline HfO₂ with an oxide layer of Tl, at 10.9×10¹⁴ cations/cm²", "family": "thinner and thicker dipole layers between amorphous silica and largely crystalline hafnia", "design": {"dopant": "Tl", "codopant": null, "share": 50, "cations": 12}, "added_cations_1e14_per_cm2": {"Tl": 10.88}, "method": "Learned potentials made this structure. NEP89 quenched the two films, and PET-MAD relaxed them, and then, with every mass set to 25 u, melted the middle of the stack at 5000 K, held it at 3200 K for 4.5 ps, cooled it to 1400 K in 9 ps and then to 100 K, and relaxed it. r²SCAN at 500 eV (PAW, Γ point, dipole correction) then relaxed it for up to 12 steps, towards 0.12 eV/Å. Atoms tagged 0 stayed where the potentials put them, and those tagged 2 moved as one body. The undoped stacks' and crystalline oxides' values were calculated beforehand in the DFT code, with the same PAW files. A threshold shift is the vacuum step of a blank, which is the same stack with a layer of HfO₂, less this stack's. The blank's layer has as many cations as this one. What HSE06 adds to the blank is taken from a blank with eight. No cell was tested for whether bonds still join the silica to the hafnia.", "check_against_measurements": "At this dose the method failed its check. With La, Al and Y, mean shifts from the blank were 0.37 V off, where predicting no shift gives 0.29, though the three came out in the measured order. From the stack with no layer, which wasn't the check's zero, they were 0.20 V off. The measured values were interpolated or scaled from other doses, and the other elements and quantities are unchecked at this one. No measured shift was compared for Tl.", "limits": "There is no silicon channel, gate metal or fixed charge, and the layer was put at the interface by hand. The potentials have no explicit long-range electrostatics. PET-MAD's energies favour large dipoles more than r²SCAN's do, so it probably exaggerates differences between layers. The slab's free faces can set its gap. The melt's height is fixed by an assumed volume for each oxide, which the added thickness mostly repeats.", "note": "This is one small glass. Its step scatters from glass to glass by 0.6 to 1.2 V, depending on the layer, so only the mean of many is a prediction. A state's shares are as the DFT code divides it among the atoms, and another division would give other shares.", "zero_of_the_shifts": "The blank only adds HfO₂ to HfO₂, which should shift nothing, yet its vacuum step lies 0.41 ± 0.05 V from that of the stack with no layer, for an unknown cause. So the zero of these shifts is unsure by about that much, and those from the blank were mostly more negative than the measured ones.", "threshold_shift_of_all_cells_V": {"mean": -1.462, "standard_error": 0.076, "cells": 119, "mean_from_the_stack_with_no_layer": -1.042}, "r2SCAN": {"vacuum_step_hafnia_less_silica_eV": -0.768, "slab_gap_eV": 2.866, "highest_filled_state_shares": {"O": 0.58, "Si": 0.01, "Hf": 0.02, "Tl": 0.38}, "lowest_empty_state_shares": {"O": 0.28, "Si": 0.0, "Hf": 0.03, "Tl": 0.69}, "threshold_shift_V": -1.17, "largest_force_left_eV_per_angstrom": 0.16, "dopants": {"Tl": {"effective_coordination_number": 2.96, "oxygen_bond_angstrom": 2.555, "share_of_its_oxygens_on_Si": 0.4, "share_of_its_oxygens_on_Hf": 0.64}}, "Si_O_Si_bridges": 44, "oxygens_on_one_Si": 8, "O_O_bonds": 0}, "structure_from_the_learned_potentials": {"cell_angstrom": [10.5, 10.5, 31.0], "elements": "O O Si O O O O Si O O O Si O O O Si O Si Si O O O O O O O Si O Si Si O O O Si O O Si O Si O Si O O O O Si O O Si O Si O O O O Si O O Si O O Si Si O O Si Si O Si Si O O O Hf O Hf O Hf Hf Hf Hf Hf O O O O O Hf O O O O O O O Hf O Hf O Hf O Hf O O Hf O Hf O Hf O O O Hf O O O O Hf O O O O O Hf O Hf Hf O O O Hf O Hf O O O O Hf O Hf O O O O Tl O Tl Tl Tl O Tl Tl Tl O O Tl O Tl Tl Tl Tl O", "tags": "011101100111100111110100110110010101000001100110000011000111101100001101111222121222221211121211222122211122121111222122121211211211111122222121111111111111111111", "positions_angstrom": [[8.967, 6.445, 8.522], [10.064, 10.377, 13.528], [2.228, 2.516, 11.846], [5.034, 6.815, 10.042], [9.405, 0.626, 8.408], [9.031, 7.085, 12.607], [9.55, 5.324, 10.777], [9.169, 3.607, 6.653], [5.308, 5.463, 5.694], [7.018, 4.286, 21.803], [7.566, 9.234, 12.572], [7.608, 7.704, 12.08], [3.544, 7.774, 11.946], [7.286, 8.563, 8.286], [1.901, 3.538, 7.935], [0.59, 0.248, 12.376], [7.993, 0.388, 10.6], [2.038, 4.347, 9.318], [9.374, 10.458, 9.861], [2.716, 9.327, 9.955], [4.008, 9.13, 7.775], [3.618, 4.719, 9.469], [6.119, 5.39, 8.127], [0.86, 5.498, 9.195], [5.601, 0.282, 11.676], [0.035, 5.023, 18.802], [3.455, 10.267, 8.77], [5.189, 2.853, 11.152], [2.225, 8.506, 11.299], [6.698, 5.622, 6.575], [3.082, 10.198, 5.613], [0.078, 0.374, 10.833], [2.336, 0.606, 7.946], [7.216, 0.226, 12.03], [7.866, 4.524, 6.228], [1.065, 1.795, 12.695], [9.377, 0.523, 6.781], [7.292, 7.122, 6.219], [1.704, 3.716, 6.332], [3.676, 7.601, 5.479], [1.979, 0.696, 6.351], [1.771, 9.621, 12.402], [6.15, 7.114, 12.523], [3.804, 6.419, 7.659], [4.608, 0.813, 9.293], [4.717, 3.776, 12.464], [7.503, 1.306, 13.158], [8.884, 2.026, 6.329], [8.414, 7.812, 9.196], [9.402, 3.874, 8.238], [4.685, 5.792, 8.85], [0.396, 0.261, 6.204], [1.697, 3.433, 10.622], [3.209, 3.271, 12.888], [2.661, 4.949, 5.769], [9.754, 5.168, 9.143], [0.123, 4.007, 5.971], [0.579, 5.466, 13.04], [7.196, 2.997, 20.823], [4.446, 5.297, 12.061], [7.599, 7.441, 10.512], [7.172, 8.71, 6.652], [10.379, 6.294, 11.902], [3.131, 1.292, 11.273], [8.358, 9.813, 6.283], [4.127, 9.036, 6.158], [3.829, 6.07, 6.076], [2.122, 2.226, 5.775], [4.798, 6.796, 11.648], [4.69, 1.326, 10.834], [5.762, 9.239, 5.986], [9.562, 8.862, 9.591], [7.462, 1.654, 21.699], [7.031, 8.783, 19.776], [6.995, 8.076, 17.984], [3.786, 9.474, 23.986], [0.285, 5.593, 25.466], [2.033, 1.638, 25.09], [1.828, 1.776, 17.742], [7.282, 4.23, 23.996], [5.529, 5.771, 21.335], [2.035, 6.89, 25.094], [9.024, 5.64, 23.515], [7.286, 8.038, 25.521], [9.022, 0.39, 23.503], [0.284, 8.036, 25.517], [3.696, 9.815, 21.881], [0.284, 4.227, 23.992], [7.267, 9.662, 21.81], [1.951, 10.21, 19.764], [5.281, 9.758, 19.867], [5.537, 8.36, 23.705], [3.738, 2.439, 18.044], [2.033, 5.639, 23.511], [3.956, 7.047, 21.316], [2.241, 5.716, 21.376], [7.282, 2.785, 25.519], [7.284, 9.476, 23.986], [9.031, 3.114, 23.703], [1.455, 6.488, 18.343], [9.033, 8.36, 23.702], [0.283, 9.475, 23.988], [7.278, 0.343, 25.46], [1.871, 6.15, 16.482], [10.291, 9.909, 18.054], [0.272, 9.777, 21.908], [9.03, 1.639, 25.088], [5.532, 3.113, 23.705], [3.194, 8.63, 20.187], [5.535, 5.642, 23.513], [3.737, 1.762, 21.304], [1.42, 2.903, 16.266], [0.005, 3.378, 19.974], [10.355, 1.652, 18.496], [3.786, 0.34, 25.459], [2.036, 3.11, 23.7], [0.284, 2.783, 25.512], [9.092, 0.306, 21.458], [5.531, 0.39, 23.501], [3.784, 8.035, 25.517], [8.43, 3.287, 19.825], [2.034, 8.36, 23.702], [9.03, 10.16, 16.62], [5.536, 6.889, 25.099], [1.572, 7.367, 20.439], [3.899, 3.311, 19.81], [5.532, 1.636, 25.089], [2.612, 5.029, 19.513], [6.87, 7.062, 20.693], [0.276, 0.343, 25.459], [5.405, 0.617, 21.41], [5.842, 2.366, 20.118], [1.857, 0.851, 21.372], [8.765, 9.959, 19.602], [1.461, 10.443, 17.011], [0.074, 7.946, 18.048], [7.281, 5.593, 25.477], [9.033, 6.89, 25.098], [3.781, 2.782, 25.519], [3.784, 4.227, 23.993], [2.031, 0.388, 23.506], [0.528, 4.526, 21.647], [3.784, 5.592, 25.468], [5.301, 4.86, 19.599], [2.995, 8.658, 16.029], [1.866, 2.51, 19.841], [10.484, 5.018, 15.303], [7.058, 9.007, 15.82], [7.878, 1.854, 17.687], [0.953, 7.428, 11.248], [3.345, 4.199, 15.703], [5.598, 1.494, 14.697], [9.427, 6.859, 21.334], [10.466, 1.786, 21.383], [3.236, 7.784, 18.384], [5.102, 6.266, 17.558], [5.743, 3.6, 13.662], [8.397, 5.756, 17.885], [10.349, 8.375, 14.745], [9.726, 1.66, 15.043], [8.114, 3.68, 12.795], [3.823, 4.436, 21.84]]}, "structure_after_r2SCAN": {"cell_angstrom": [10.5, 10.5, 31.0], "elements": "O O Si O O O O Si O O O Si O O O Si O Si Si O O O O O O O Si O Si Si O O O Si O O Si O Si O Si O O O O Si O O Si O Si O O O O Si O O Si O O Si Si O O Si Si O Si Si O O O Hf O Hf O Hf Hf Hf Hf Hf O O O O O Hf O O O O O O O Hf O Hf O Hf O Hf O O Hf O Hf O Hf O O O Hf O O O O Hf O O O O O Hf O Hf Hf O O O Hf O Hf O O O O Hf O Hf O O O O Tl O Tl Tl Tl O Tl Tl Tl O O Tl O Tl Tl Tl Tl O", "tags": "011101100111100111110100110110010101000001100110000011000111101100001101111222121222221211121211222122211122121111222122121211211211111122222121111111111111111111", "positions_angstrom": [[8.967, 6.445, 8.522], [10.02, 10.386, 13.532], [2.19, 2.506, 11.834], [5.02, 6.802, 10.053], [9.405, 0.626, 8.408], [8.997, 7.112, 12.596], [9.565, 5.325, 10.786], [9.169, 3.607, 6.653], [5.308, 5.463, 5.694], [6.231, 5.06, 21.847], [7.505, 9.246, 12.57], [7.576, 7.719, 12.082], [3.525, 7.771, 11.947], [7.286, 8.563, 8.286], [1.901, 3.538, 7.935], [0.545, 0.248, 12.383], [7.951, 0.345, 10.56], [2.033, 4.348, 9.318], [9.357, 10.446, 9.855], [2.708, 9.32, 9.951], [4.008, 9.13, 7.775], [3.615, 4.715, 9.462], [6.119, 5.39, 8.127], [0.86, 5.498, 9.195], [5.557, 0.27, 11.662], [-0.753, 5.775, 18.823], [3.455, 10.267, 8.77], [5.156, 2.852, 11.192], [2.206, 8.507, 11.302], [6.698, 5.622, 6.575], [3.082, 10.198, 5.613], [0.045, 0.375, 10.834], [2.336, 0.606, 7.946], [7.174, 0.223, 11.995], [7.866, 4.524, 6.228], [1.033, 1.79, 12.68], [9.377, 0.523, 6.781], [7.292, 7.122, 6.219], [1.704, 3.716, 6.332], [3.676, 7.601, 5.479], [1.979, 0.696, 6.351], [1.739, 9.627, 12.392], [6.131, 7.098, 12.517], [3.804, 6.419, 7.659], [4.608, 0.813, 9.293], [4.66, 3.767, 12.512], [7.463, 1.35, 13.073], [8.884, 2.026, 6.329], [8.414, 7.812, 9.196], [9.402, 3.874, 8.238], [4.685, 5.792, 8.85], [0.396, 0.261, 6.204], [1.67, 3.438, 10.615], [3.148, 3.264, 12.887], [2.661, 4.949, 5.769], [9.754, 5.168, 9.143], [0.123, 4.007, 5.971], [0.454, 5.525, 13.184], [6.437, 3.765, 20.874], [4.411, 5.287, 12.079], [7.587, 7.459, 10.508], [7.172, 8.71, 6.652], [10.347, 6.3, 11.948], [3.099, 1.295, 11.248], [8.358, 9.813, 6.283], [4.127, 9.036, 6.158], [3.829, 6.07, 6.076], [2.122, 2.226, 5.775], [4.774, 6.782, 11.659], [4.661, 1.331, 10.837], [5.762, 9.239, 5.986], [9.572, 8.854, 9.576], [6.705, 2.427, 21.753], [6.274, 9.563, 19.772], [6.176, 8.847, 17.999], [2.996, 10.255, 24.04], [-0.506, 6.374, 25.52], [1.243, 2.418, 25.143], [1.142, 2.662, 17.757], [6.491, 5.011, 24.05], [4.76, 6.56, 21.384], [1.244, 7.671, 25.148], [8.234, 6.421, 23.568], [6.496, 8.819, 25.575], [8.231, 1.17, 23.557], [-0.507, 8.817, 25.571], [2.883, 10.582, 21.914], [-0.507, 5.008, 24.045], [6.482, 10.443, 21.844], [1.08, 10.922, 19.818], [4.516, 10.531, 19.909], [4.746, 9.141, 23.759], [3.023, 3.253, 18.108], [1.242, 6.42, 23.565], [3.166, 7.816, 21.382], [1.458, 6.48, 21.442], [6.491, 3.566, 25.573], [6.493, 10.257, 24.04], [8.24, 3.895, 23.756], [0.734, 7.172, 18.346], [8.242, 9.141, 23.756], [-0.508, 10.256, 24.042], [6.488, 1.124, 25.514], [1.159, 6.637, 16.563], [9.736, 10.644, 18.225], [-0.512, 10.535, 21.976], [8.239, 2.42, 25.142], [4.742, 3.894, 23.759], [2.395, 9.358, 20.266], [4.745, 6.423, 23.566], [2.977, 2.512, 21.363], [0.822, 3.674, 16.173], [-0.739, 4.14, 20.033], [9.668, 2.548, 18.492], [2.995, 1.121, 25.513], [1.245, 3.891, 23.754], [-0.506, 3.564, 25.566], [8.313, 1.049, 21.512], [4.74, 1.171, 23.555], [2.994, 8.816, 25.57], [7.679, 4.07, 19.89], [1.244, 9.141, 23.756], [8.442, 10.966, 16.804], [4.745, 7.67, 25.153], [0.775, 8.118, 20.498], [3.151, 4.079, 19.89], [4.741, 2.417, 25.143], [1.816, 5.775, 19.59], [6.086, 7.855, 20.717], [-0.515, 1.123, 25.513], [4.656, 1.38, 21.447], [5.077, 3.143, 20.184], [1.094, 1.605, 21.423], [8.091, 10.654, 19.66], [0.868, 11.291, 17.114], [-0.549, 8.718, 17.965], [6.49, 6.374, 25.53], [8.242, 7.671, 25.152], [2.99, 3.563, 25.572], [2.994, 5.008, 24.047], [1.24, 1.168, 23.56], [-0.262, 5.297, 21.709], [2.993, 6.373, 25.522], [4.511, 5.662, 19.654], [2.659, 9.849, 16.347], [1.132, 3.269, 19.912], [9.738, 5.237, 15.467], [7.48, 8.924, 16.009], [7.501, 2.675, 17.37], [0.947, 7.405, 11.282], [2.645, 5.013, 15.249], [5.614, 1.442, 14.725], [8.654, 7.618, 21.367], [9.695, 2.525, 21.397], [2.481, 8.538, 18.447], [4.3, 6.984, 17.51], [5.653, 3.587, 13.732], [7.442, 6.139, 18.128], [10.557, 8.255, 14.666], [9.493, 1.781, 14.813], [7.945, 3.778, 12.663], [3.047, 5.211, 21.9]]}, "run_times": ["melt and quench of 2 cells with the learned potential PET-MAD, 64 runs (162 atoms): 2,665 to 5,609 s each on 4 vCPUs (AMD EPYC, Intel Xeon).", "r²SCAN relaxation, 119 runs (162 atoms): 107 to 829 s each on 16 vCPUs (AMD EPYC, Intel Xeon).", "HSE06 single point, 4 runs (162 atoms): 426 to 900 s each on 16 vCPUs (AMD EPYC, Intel Xeon)."]}